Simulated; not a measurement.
{"formula": "Ti4WZn3", "space_group": "P4/mmm", "property": "magnetic moments under pressure", "method": {"name": "r²SCAN, from cells of slightly less and more volume with the shape and atoms relaxed, at 0 K", "program": "dft", "known_error": "In our tests of r²SCAN on three strongly magnetic metals, the net moment's fall with pressure was within 12% of the measured one in two of them, but three times too small in YFe₂, and in 29 crystals whose d ln m/d ln V was 1 or more, another meta-GGA found no magnetic order in half, and typically differed by a factor of two in the rest."}, "notes": ["The values leave out spin–orbit coupling."], "caution": "The crystal's structure or ground state is in some doubt; see the notes after the results.", "values": {"log_moment_slope_with_log_volume": 2.49, "hydrostatic_bulk_modulus_GPa": 130}, "structure": {"cell": {"a": 3.19, "c": 12.284}, "sites": [["Ti", "2g", 0, 0, 0.1211], ["Ti", "2g", 0, 0, 0.3763], ["W", "1c", 0.5, 0.5, 0], ["Zn", "1d", 0.5, 0.5, 0.5], ["Zn", "2h", 0.5, 0.5, 0.2485]], "relaxed_in": "r²SCAN", "starting_structure": "a calculated one from the Alexandria database"}, "ground_state": {"method": "r²SCAN", "program": "dft", "energy_above_hull_meV_per_atom": 22, "magnetic_order": "antiferromagnetic"}, "notes_on_the_results": {"notes": ["With 2% less and more volume (steps of 0.02 in ln V), and the shape and atoms relaxed, in the same magnetic order, the pressure changes by +2.71 and −2.48 GPa, which is a bulk modulus of 130 GPa. Each 1% of volume changes a by 0.28% and c by 0.43%.", "The integral of the spin density's size, which is 0.25 μB per atom, changes by −5.10% when squeezed and by +4.86% when stretched, so d ln m/d ln V is 2.49.", "The remaining notes are on the crystal's structure and ground state.", "Only some starts reach its moments, and DFT often gives such a metal moments that the real one lacks, so this one's may not be real.", "In its magnetic order, a distortion strains the crystal by up to 0.8%, which is averaged out in the structure that is given."]}, "run_times": {"this_property": ["r²SCAN relaxation in a fixed cell, 6 runs (16 atoms, 360 k-points, spin-polarised): from 20 s (1 step) to 1.7 min (3 steps) on 16 vCPUs, summing to 6.2 min."]}}